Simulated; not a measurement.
{"formula": "NbV2Sn", "space_group": "P4/mmm", "property": "optical response and colour of a metal", "method": {"name": "r²SCAN", "program": "dft", "known_error": "In our tests on 21 metals, its reflectance near 633 nm missed the measured one by 4 percentage points in the median, but by 19 to 28 in copper, TiN and AuAl₂, and in an earlier test by 38 in VN."}, "notes": ["The spectrum is that of independent particles, without local fields or spin–orbit coupling. The free electrons' damping isn't calculated, but taken as 0.1 eV. The transitions between bands are smeared by 0.1 eV, and their lifetimes, which would smooth peaks and dips, are left out.", "A reflectance is a flat surface's at normal incidence, and the colour is that of its mirror reflection in daylight. They and ε are means over polarisations. The film is free-standing and has that mean ε, and the sunlight is AM1.5G. The sphere is far smaller than the wavelength, and a value for a range is a mean over photon energy.", "These are the figures of the magnetic order that is given, and can change much with that order. The plasma energy and colour can be far off if the moments are false.", "The lowest plasmon is taken as the first energy at which ε₁ rises through zero with an ε₂ under 2, or under 5 if that zero is sharp. The strongest peak of energy loss can lie far higher. Over 8 eV ε₁ often grazes zero, so the plasmon can be many eV wide, and another zero could have counted. Its energy hasn't been tested against measurement.", "The remaining notes are on the crystal's structure and ground state.", "r²SCAN can give a metal moments that are too large, or that the real one lacks, and can choose the wrong order.", "r²SCAN's large moments on V made several metals' volumes over 5% too large in our tests."], "structure": {"cell": {"a": 3.364, "c": 5.997}, "sites": [["Nb", "1a", 0, 0, 0], ["V", "2h", 0.5, 0.5, 0.2317], ["Sn", "1b", 0, 0, 0.5]], "relaxed_in": "r²SCAN", "starting_structure": "a calculated one from the Alexandria database"}, "values": {"unscreened_plasma_energy_of_free_electrons_eV": 2.67, "least_unscreened_plasma_energy_over_polarisations_eV": 2.53, "polarisation_of_plasmon_and_onset": "none, as they are those of the mean ε", "lowest_plasmon_eV": 18.36, "interband_onset_eV": null, "reflectance_percent": {"450 nm": 54, "550 nm": 57, "633 nm": 59, "650 nm": 60}, "permittivity_at_633_nm": {"ε1": 4.9, "ε2": 32}, "interband_ε2": {"0.5 eV": 43, "0.75 eV": 26, "1 eV": 33, "1.25 eV": 28, "1.5 eV": 34, "2 eV": 30, "3 eV": 20, "5 eV": 14}, "colour_CIELAB": {"L*": 80, "a*": 1, "b*": 3, "C*": 3}, "sunlight_absorbed_by_an_opaque_piece_percent": 44, "daylight_through_a_10_nm_film_percent": 16, "width_of_hyperbolic_range_eV": 0.0, "absorption_of_a_small_sphere_in_water_um2_per_um3": {"400 to 700 nm": 10, "700 to 1350 nm": 3.0}, "mean_interband_ε2_from_800_to_2500_nm": 31}, "ground_state": {"method": "r²SCAN", "program": "dft", "energy_above_hull_meV_per_atom": 61, "magnetic_order": "antiferromagnetic"}, "notes_on_the_results": {"notes": ["The free electrons' plasma energy is 2.67 eV (2.7 across c and 2.5 along c). The mean ε₁ first rises through zero at 0.32 eV, but with an ε₂ of 55 that is too damped to count as a plasmon. The lowest zero that is sharp, or has little loss, is the plasmon at 18.36 eV.", "Up to 8 eV, the mean ε₂ of the transitions between bands has local peaks of 46 at 0.4 eV and 35 at 1.8 eV. It is already over 1 at 0.3 eV, the lowest energy that is looked at, so no onset is given. A clear window, in which it stays under 1 just above the plasmon, is looked for only where the plasmon lies under 5 eV.", "At 633 nm, depending on the polarisation, it reflects 61% across c and 57% along c, a contrast of 4 points.", "The absorption of a small sphere of it in water has no strong, clear peak between 0.5 and 5 eV, but rises to 39 μm² per μm³ by 5 eV. The sphere's plasmon needs ε₁ near −3.5 and a small ε₂.", "From 2.88 eV to 3.97 eV, ε₁ is negative for one polarisation and positive for another, and that is the widest of several such stretches. But to count as hyperbolic it has to be larger in size than ε₂ in both, and no such range is 0.05 eV wide. Within that stretch it comes nearest at 3.56 eV, where ε is −2.7 + 16i across c and 5.1 + 17i along c."]}, "run_times": {"this_property": ["r²SCAN single point with independent-particle optics (8 atoms, 640 k-points, 320-point k-mesh for the optics, 125 bands, k·p interpolation between the k-points, spin-polarised): 3.4 min on 4 vCPUs (Intel Xeon)."]}}